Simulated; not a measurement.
{"series": "Capture at the levels of C_O in α-Al₂O₃", "what_changes": "the charge", "about": "These values are gathered from the members' own records, and the series may have further members that aren't given here. A pair of members is compared in the methods that have both. The methods disagree on it if two put it in opposite orders, each by more than any stated margin, and it's otherwise too close to tell if one is within that margin. Signs are counted likewise. A percentage is null where the mean size is within the margin. Agreement between methods doesn't show that they're right.", "quantities": [{"quantity": "the level above the valence band, in eV", "methods_and_checks": ["DFT, in supercells of 120 to 224 sites, with the screened hybrid HSE06, r²SCAN with 1/ε∞ of exact exchange (DD-r²SCAN), the middle-range hybrid HISS and plain r²SCAN. Each has its own band edges and its own curves, along the line between the two charges' minima. A small v is a vacancy. HSE06's levels passed their lab check, missing 55 measured ones, mostly in Si, Ge and GaN, by 0.13 eV on average (10% of the gap), while HISS's and r²SCAN's failed it. HSE06's differences within a host missed by 0.14 eV, nearly their own mean size, its only three in oxides were about 0.4 eV too shallow, and no gate oxide or silicon nitride was checked."], "members": [{"member": "(+4/+3)", "note": "Its own record has further notes. In C_O(+4), C has left its site. In C_O(+3), C has left its site. The search for starts, in HSE06 or r²SCAN, met a state well under its own lowest C_O(+4), at this charge or another, in which the host had rearranged further or another defect had formed. That state wasn't taken as a start.", "HSE06": 1.49, "DD-r²SCAN": 2.42, "HISS": 2.05}, {"member": "(+3/+2)", "note": "Its own record has further notes. In C_O(+3), C has left its site. In C_O(+2), C has left its site.", "HSE06": 2.33, "DD-r²SCAN": 3.48, "r²SCAN": 1.54}, {"member": "(+2/+1)", "note": "+1 is never the stable charge. Its own record has further notes. In C_O(+2), C has left its site.", "HSE06": 2.86, "DD-r²SCAN": 3.73, "HISS": 3.43, "r²SCAN": 1.86}, {"member": "(+1/0)", "note": "+1 is never the stable charge. Its own record has further notes.", "HSE06": 2.81, "DD-r²SCAN": 3.7, "HISS": 3.35, "r²SCAN": 1.88}, {"member": "(0/-1)", "HSE06": 3.74, "DD-r²SCAN": 4.88, "HISS": 4.42, "r²SCAN": 3.01}]}, {"quantity": "the mean of the two charges' relaxation energies, in eV", "methods_and_checks": ["DFT, in supercells of 120 to 224 sites, with the screened hybrid HSE06, r²SCAN with 1/ε∞ of exact exchange (DD-r²SCAN), the middle-range hybrid HISS and plain r²SCAN. Each has its own band edges and its own curves, along the line between the two charges' minima. A small v is a vacancy. These missed their lab check: 20 in HSE06, mostly in GaN, were too large by 0.17 eV on average (53% of their mean), as an offset and not a factor, though changes within a host were good to 28%."], "members": [{"member": "(+4/+3)", "note": "Its own record has further notes. In C_O(+4), C has left its site. In C_O(+3), C has left its site.", "HSE06": 1.81, "DD-r²SCAN": 1.96, "HISS": 1.96, "r²SCAN": 1.65}, {"member": "(+3/+2)", "note": "Its own record has further notes. In C_O(+3), C has left its site. In C_O(+2), C has left its site.", "HSE06": 1.71, "DD-r²SCAN": 1.85, "HISS": 1.84, "r²SCAN": 1.68}, {"member": "(+2/+1)", "note": "+1 is never the stable charge. Its own record has further notes. In C_O(+2), C has left its site.", "HSE06": 3.35, "DD-r²SCAN": 3.58, "HISS": 3.64, "r²SCAN": 3.13}, {"member": "(+1/0)", "note": "+1 is never the stable charge. Its own record has further notes.", "HSE06": 3.42, "DD-r²SCAN": 3.64, "HISS": 3.76, "r²SCAN": 3.13}, {"member": "(0/-1)", "HSE06": 1.43, "DD-r²SCAN": 1.53, "HISS": 1.54, "r²SCAN": 1.38}], "agreement": {"margin": 0.03, "all methods": {"on_each_member's_sign": {"agree": 5, "disagree": 0}, "on_each_pair's_order": {"agree": 8, "disagree": 0}}, "DD-r²SCAN against HSE06": {"on_each_member's_sign": {"agree": 5, "disagree": 0}, "on_each_pair's_order": {"agree": 10, "disagree": 0}, "mean_difference": 0.168, "mean_absolute_difference_as_percent_of_the_mean_size": 7.2, "mean_absolute_difference_in_changes_between_members_as_percent_of_their_mean_size": 6.0}, "HISS against HSE06": {"on_each_member's_sign": {"agree": 5, "disagree": 0}, "on_each_pair's_order": {"agree": 10, "disagree": 0}, "mean_difference": 0.204, "mean_absolute_difference_as_percent_of_the_mean_size": 8.7, "mean_absolute_difference_in_changes_between_members_as_percent_of_their_mean_size": 11.0}, "r²SCAN against HSE06": {"on_each_member's_sign": {"agree": 5, "disagree": 0}, "on_each_pair's_order": {"agree": 8, "disagree": 0}, "mean_difference": -0.15, "mean_absolute_difference_as_percent_of_the_mean_size": 6.4, "mean_absolute_difference_in_changes_between_members_as_percent_of_their_mean_size": 12.3}}}, {"quantity": "the classical barrier to capturing an electron, in eV, where the level is in the gap and the curves give one under 2.5", "methods_and_checks": ["DFT, in supercells of 120 to 224 sites, with the screened hybrid HSE06, r²SCAN with 1/ε∞ of exact exchange (DD-r²SCAN), the middle-range hybrid HISS and plain r²SCAN. Each has its own band edges and its own curves, along the line between the two charges' minima. A small v is a vacancy. These missed their lab check: half of 16 in HSE06 were 0.12 to 2.3 eV where the measured activation energy is under 0.09, so a high one doesn't show that the real capture is slow."], "members": [{"member": "(+4/+3)", "note": "Its own record has further notes. In C_O(+4), C has left its site. In C_O(+3), C has left its site. HSE06's is over 2.5."}, {"member": "(+3/+2)", "note": "Its own record has further notes. In C_O(+3), C has left its site. In C_O(+2), C has left its site. HSE06's is over 2.5."}, {"member": "(+2/+1)", "note": "+1 is never the stable charge. Its own record has further notes. In C_O(+2), C has left its site. HSE06's is 0.0 to 0.2, by where the extension begins. r²SCAN's rests on an extended curve."}, {"member": "(+1/0)", "note": "+1 is never the stable charge. Its own record has further notes. HSE06's, HISS's and r²SCAN's rest on an extended curve.", "HSE06": 0.0, "HISS": 0.01, "r²SCAN": 0.02}, {"member": "(0/-1)"}]}, {"quantity": "the classical barrier to capturing a hole, in eV, where the level is in the gap and the curves give one under 2.5", "methods_and_checks": ["DFT, in supercells of 120 to 224 sites, with the screened hybrid HSE06, r²SCAN with 1/ε∞ of exact exchange (DD-r²SCAN), the middle-range hybrid HISS and plain r²SCAN. Each has its own band edges and its own curves, along the line between the two charges' minima. A small v is a vacancy. These missed their lab check: half of 16 in HSE06 were 0.12 to 2.3 eV where the measured activation energy is under 0.09, so a high one doesn't show that the real capture is slow."], "members": [{"member": "(+4/+3)", "note": "Its own record has further notes. In C_O(+4), C has left its site. In C_O(+3), C has left its site.", "HSE06": 0.01, "DD-r²SCAN": 0.06, "HISS": 0.01}, {"member": "(+3/+2)", "note": "Its own record has further notes. In C_O(+3), C has left its site. In C_O(+2), C has left its site.", "HSE06": 0.06, "r²SCAN": 0.0}, {"member": "(+2/+1)", "note": "+1 is never the stable charge. Its own record has further notes. In C_O(+2), C has left its site.", "r²SCAN": 0.0}, {"member": "(+1/0)", "note": "+1 is never the stable charge. Its own record has further notes. HSE06's is not found, as the level stops moving.", "r²SCAN": 0.07}, {"member": "(0/-1)", "note": "HSE06's, DD-r²SCAN's and HISS's rest on an extended curve."}]}]}